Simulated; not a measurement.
{"formula": "Pb5S2I6", "space_group": "C2/m", "property": "spin–orbit splittings at the band edges", "method": {"name": "r²SCAN with spin–orbit coupling", "program": "dft", "known_error": "In our tests on 11 semiconductors with no atom heavier than tellurium, r²SCAN's split-off energies were typically 5% under the measured ones (in Carrier and Wei, arXiv:cond-mat/0403409), while its gaps are usually too narrow, and its spin splittings have had only one test against measurement (Sakano et al., arXiv:1205.3005)."}, "notes": ["The bands, and so the gap, were made self-consistent with spin–orbit coupling, with no atom moved.", "The crystal has an inversion, which with time reversal keeps every level twofold, so no band's spins are split.", "Coordinates of k are in the reciprocal axes of the conventional cell.", "The remaining notes are on the crystal's structure and ground state.", "Without spin–orbit coupling, the gap in r²SCAN+rVV10 of a halide of Tl or Pb is typically about 10% too narrow.", "With spin–orbit coupling a gap in r²SCAN+rVV10 is usually too narrow, so it needn't be nearer the real one than the gap without."], "structure": {"cell": {"a": 14.4, "b": 4.451, "c": 14.642, "beta": 98.04}, "sites": [["Pb", "2a", 0, 0, 0], ["Pb", "4i", 0.127, 0, 0.4637], ["Pb", "4i", 0.216, 0, 0.7606], ["S", "4i", 0.281, 0, 0.5951], ["I", "4i", 0.1193, 0, 0.2036], ["I", "4i", 0.3633, 0, 0.0645], ["I", "4i", 0.4268, 0, 0.3557]], "relaxed_in": "r²SCAN+rVV10", "starting_structure": "a measured one from the Crystallography Open Database"}, "values": {"r²SCAN_gap_without_the_coupling_eV": 2.12, "r²SCAN_gap_with_the_coupling_eV": 1.6, "valence_top_at": "zone-boundary point k = (1, 0, 0)", "conduction_bottom_at": "zone-boundary point k = (1, 0, −0.5)", "valence_spin_splitting_meV": 0, "valence_spin_splitting_coefficient_α_eV_Å": 0, "conduction_spin_splitting_meV": 0, "conduction_spin_splitting_coefficient_α_eV_Å": 0}, "measured": ["Measured: band gap 1.73 eV (diffuse reflectance).", "Measured: optical gap 2.0 eV (approximate value, reflection spectra).", "Measured: optical gap 2.0 eV (single crystal, 298 K, approximate value, reflectance)."], "ground_state": {"method": "r²SCAN+rVV10", "program": "dft", "energy_above_hull_meV_per_atom": 0, "magnetic_order": "none"}, "notes_on_the_results": {"notes": ["Without the coupling, neither edge is a threefold level that lies clear of the other bands, so no split-off energy is given."]}, "run_times": {"this_property": ["r²SCAN single point, 2 runs (13 atoms): 9 s (24 k-points) and 20 s (80 k-points) on 4 vCPUs (AMD EPYC).", "r²SCAN single point with band energies (13 atoms, 24 k-points, bands at 63 k-points): 8 s on 16 vCPUs (AMD EPYC).", "r²SCAN single point with band energies (13 atoms, 24 k-points, bands at 10 k-points): 10 s on 4 vCPUs (AMD EPYC).", "r²SCAN+SOC single point with band energies (13 atoms, 24 k-points, with a search for the band edges over many further k-points): 37 s on 16 vCPUs (Intel Xeon).", "Together these used 15 vCPU-minutes."]}}